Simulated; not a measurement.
{"series": "CC(O)CO*, on the clean faces of conductors", "what_changes": "the face", "about": "These values are gathered from the members' own records, and the series may have further members that aren't given here. A pair of members is compared in the methods that have both. The methods disagree on it if two put it in opposite orders, each by more than any stated margin, and it's otherwise too close to tell if one is within that margin. Signs are counted likewise. A percentage is null where the mean size is within the margin. Agreement between methods doesn't show that they're right.", "quantities": [{"quantity": "the energy of 3 CH4(g) + 2 H2O(g) → CC(O)CO* + 8 H2(g), in eV", "methods_and_checks": ["Plane-wave PAW DFT. rev-vdW-DF2 made the structures and vibrations, from starts that learned potentials proposed, and r²SCAN+rVV10, optB88-vdW and RPBE are single points on those structures. optB88-vdW is close kin to rev-vdW-DF2, so their agreement shows little, and RPBE has no dispersion, so it binds large fragments too weakly. A star marks what is adsorbed. Each fragment is alone in its cell on a clean face, where a film that grows is crowded and rough. Energies are electronic, with no zero-point energy unless they say so. Against 9 binding energies of H, O and small molecules on Ru, Rh and Ir, derived from measurements, the mean absolute error was 0.33 eV (29% of the mean size) in rev-vdW-DF2, 0.49 (43%) in r²SCAN+rVV10, 0.33 (29%) in optB88-vdW and 0.29 (25%) in RPBE. In rev-vdW-DF2, all of them were too strong. RPBE's error is mostly that of NH₃ and two alkanes, which it binds too weakly or not at all. In rev-vdW-DF2, 7 differences between them of over 0.2 eV (0.61 on average) were 25% off, and 100% had the right sign. So rev-vdW-DF2 missed our pass mark (0.2 eV and 25%, with differences under 50% off and 85% right in sign). Trends between faces are barely tested. No measured case had a halogen, a precursor or a large ligand, or was on Mo or a compound. No measured case had B, Si, P, a bare cluster or a C–C scission, and the error in an energy of formation grows with each atom."], "members": [{"member": "Ir(100)", "rev-vdW-DF2": 4.44, "r²SCAN+rVV10": 4.97, "optB88-vdW": 4.4, "RPBE": 5.53}, {"member": "Mo(111)", "rev-vdW-DF2": 2.7, "r²SCAN+rVV10": 3.01, "optB88-vdW": 2.72, "RPBE": 4.46}], "agreement": {"margin": 0.05, "all methods but RPBE": {"on_each_member's_sign": {"agree": 2, "disagree": 0}, "on_each_pair's_order": {"agree": 1, "disagree": 0}}, "all methods": {"on_each_member's_sign": {"agree": 2, "disagree": 0}, "on_each_pair's_order": {"agree": 1, "disagree": 0}}, "r²SCAN+rVV10 against rev-vdW-DF2": {"on_each_member's_sign": {"agree": 2, "disagree": 0}, "on_each_pair's_order": {"agree": 1, "disagree": 0}, "mean_difference": 0.42, "mean_absolute_difference_as_percent_of_the_mean_size": 11.8, "mean_absolute_difference_in_changes_between_members_as_percent_of_their_mean_size": 12.6}, "optB88-vdW against rev-vdW-DF2": {"on_each_member's_sign": {"agree": 2, "disagree": 0}, "on_each_pair's_order": {"agree": 1, "disagree": 0}, "mean_difference": -0.01, "mean_absolute_difference_as_percent_of_the_mean_size": 0.8, "mean_absolute_difference_in_changes_between_members_as_percent_of_their_mean_size": 3.4}, "RPBE against rev-vdW-DF2": {"on_each_member's_sign": {"agree": 2, "disagree": 0}, "on_each_pair's_order": {"agree": 1, "disagree": 0}, "mean_difference": 1.42, "mean_absolute_difference_as_percent_of_the_mean_size": 39.9, "mean_absolute_difference_in_changes_between_members_as_percent_of_their_mean_size": 38.5}}}]}